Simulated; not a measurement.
{"formula": "Zr2Te", "space_group": "C2/m", "property": "relaxed structure and formation energy", "method": {"name": "r²SCAN", "program": "dft", "known_error": "On compounds other than oxides and halides in our tests, it missed measured formation enthalpies by 0.06 eV per atom and volumes by 1.6% on average. Its competing phases and elements may have used any of our builds. Put on one zero, their energies agreed within 0.13 meV per atom in nine of ten, but about one magnetic run in fifty ended in another state."}, "notes": ["A learned potential took the relaxation's first steps, and DFT finished it. No distortion of lower symmetry was looked for, except any that an order of spins or orbitals brings, so the crystal may be unstable against one.", "The values with spin–orbit coupling rest on a further run, with no atom moved. All the others leave it out.", "The hull is built from a list of measured and predicted phases of these elements, in the same method. Most of those were relaxed by a learned potential and then loosely by DFT, which in a few left the potential's cell as it was.", "In our tests the cohesive energies of 22 transition metals missed by 0.4 eV per atom on average, and a compound carries its elements' errors in proportion.", "The states at the Fermi level are averaged over about 0.1 eV.", "A label such as Zr1 counts that element's sites, in the structure's order.", "The formation energy is relative to ω-Zr (lower in r²SCAN than its usual form) and trigonal Te."], "caution": "Some of these results are doubtful; see the notes after them.", "structure": {"cell": {"a": 10.863, "b": 3.677, "c": 7.882, "beta": 117.05}, "sites": [["Zr", "4i", 0.0488, 0, 0.3282], ["Zr", "4i", 0.3584, 0, 0.9711], ["Te", "4i", 0.3273, 0, 0.3326]], "relaxed_in": "r²SCAN", "before_relaxation": {"source": "a calculated one from the Alexandria database", "space_group": "C2/m", "cell": {"a": 10.916, "b": 3.664, "c": 7.892, "beta": 117.07}, "sites": [["Zr", "4i", 0.0499, 0, 0.3267], ["Zr", "4i", 0.3585, 0, 0.9708], ["Te", "4i", 0.3291, 0, 0.3335]]}}, "values": {"formation_energy_eV_per_atom": -0.648, "energy_above_hull_meV_per_atom": 94, "cohesive_energy_eV_per_atom": 5.2, "band_gap_eV": 0.0, "states_at_fermi_level_per_eV_per_atom": 0.49, "unenhanced_sommerfeld_coefficient_mJ_per_K2_per_mol_of_atoms": 1.15, "density_g_per_cm3": 7.34, "volume_Å3_per_atom": 23.37, "magnetic_order": "none", "formation_energy_with_spin_orbit_eV_per_atom": -0.642, "band_gap_with_spin_orbit_eV": 0.0, "states_at_fermi_level_with_spin_orbit_per_eV_per_atom": 0.49, "dimensions_of_bonding": 3, "is_polar": false, "nearest_neighbours_Å": {"Zr–Zr": 2.9, "Zr–Te": 2.96}, "neighbours": {"Zr1": "5 Te (3 at 3.01 and 2 at 3.04 Å) and 7 Zr at 3.21 to 3.68 Å", "Zr2": "9 Zr at 2.90 to 3.68 Å and 3 Te (2 at 2.96 and 1 at 3.02 Å)", "Te": "8 Zr at 2.96 to 3.04 Å"}, "lowest_mixture_of_other_formulas": [{"formula": "Zr3Te", "space_group": "I-4", "share_of_atoms": 0.571, "formation_energy_eV_per_atom": -0.577, "structure_is_from": "the Materials Project"}, {"formula": "Zr5Te4", "space_group": "I4/m", "share_of_atoms": 0.429, "formation_energy_eV_per_atom": -0.961, "structure_is_from": "the Materials Project"}], "energy_above_that_mixture_meV_per_atom": 93}, "notes_on_the_results": {"notes": ["Through its 5 Te, Zr1 shares a face with 1 Zr, edges with 8 Zr, and corners with 15 Zr (Zr–Te–Zr 64 to 164°). Through its 3 Te, Zr2 shares edges with 4 Zr, and corners with 13 Zr (Zr–Te–Zr 64 to 164°).", "The crystal lies 94 meV per atom above another structure of this formula, one built by analogy with a form of Zr₂Se, in space group Pnnm. That structure has a formation energy of −0.743 eV per atom and 23.0 Å³ per atom, and is listed with 36 atoms in its primitive cell. On its own mesh of k-points, that structure's gap is zero in r²SCAN.", "Another structure of this formula, one from the Materials Project in space group Pnma, lies 92 meV per atom below the crystal.", "No lower state came from starting with parallel spins."]}, "run_times": {"relaxation_and_ground_state": ["The learned potential PET-MAD, first guess at the structure, which DFT may not use (6 atoms): 16 s on 4 vCPUs (AMD EPYC).", "r²SCAN single point, 5 runs (6 atoms): from 14 s (240 k-points, light settings) to 35 s (735 k-points) on 4 vCPUs, summing to 1.9 min.", "r²SCAN relaxation (6 atoms, 288 k-points, 8 steps): 10 s on 16 vCPUs (AMD EPYC).", "r²SCAN single point with band energies (6 atoms, 375 k-points, bands at 429 k-points): 7 s on 16 vCPUs (AMD EPYC).", "r²SCAN single point with density of states (6 atoms, 144 k-points, 1,152-point k-mesh for the density of states): 5 s on 16 vCPUs (AMD EPYC).", "r²SCAN+SOC single point with density of states (6 atoms, 144 k-points, 1,152-point k-mesh for the density of states): 24 s on 16 vCPUs (AMD EPYC).", "Together these used 21 vCPU-minutes."]}}